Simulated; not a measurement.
{"formula": "Ba3ZnB5O10(PO4)", "space_group": "Pmn2_1", "property": "band gap under pressure", "method": {"name": "r²SCAN, from cells of slightly less and more volume with the shape and atoms relaxed, at 0 K", "program": "dft", "known_error": "In our tests of r²SCAN on nine mostly stiff crystals without moments, the gap's dE/d ln V was on average 1.0 eV from the measured one and its dE/dP 7 meV per GPa, though a soft crystal's error per GPa can be many times that."}, "notes": ["The remaining notes are on the crystal's structure and ground state.", "The gap in r²SCAN is typically 20 to 30% too narrow, by our tests."], "caution": "Some of these results are doubtful; see the notes after them.", "structure": {"cell": {"a": 10.372, "b": 7.083, "c": 8.222}, "sites": [["Ba", "2a", 0, 0.0286, 0], ["Ba", "4b", 0.2305, 0.4357, 0.2133], ["Zn", "2a", 0, 0.2406, 0.6081], ["B", "2a", 0, 0.5927, 0.4352], ["B", "4b", 0.1224, 0.8989, 0.4503], ["B", "4b", 0.2377, 0.0523, 0.7006], ["P", "2a", 0, 0.5663, 0.9362], ["O", "2a", 0, 0.3895, 0.0456], ["O", "2a", 0, 0.4025, 0.4178], ["O", "2a", 0, 0.5208, 0.7536], ["O", "2a", 0, 0.9708, 0.5102], ["O", "4b", 0.1157, 0.689, 0.4334], ["O", "4b", 0.1231, 0.6812, 0.9762], ["O", "4b", 0.1538, 0.1898, 0.7386], ["O", "4b", 0.1538, 0.9878, 0.2929], ["O", "4b", 0.2276, 0.9303, 0.5688]], "relaxed_in": "r²SCAN", "starting_structure": "a calculated one from the Materials Project"}, "values": {"gap_slope_with_pressure_meV_per_GPa": null, "gap_slope_with_log_volume_eV": null, "least_direct_gap_slope_with_log_volume_eV": -5.49, "hydrostatic_bulk_modulus_GPa": 80.3}, "ground_state": {"method": "r²SCAN", "program": "dft", "energy_above_hull_meV_per_atom": 0, "band_gap_eV": 5.57, "magnetic_order": "none"}, "notes_on_the_results": {"notes": ["With 2% less and more volume (steps of 0.02 in ln V), and the shape and atoms relaxed, the pressure changes by +1.68 and −1.53 GPa, which is a bulk modulus of 80.3 GPa. Each 1% of volume changes a by 0.22%, b by 0.38% and c by 0.40%.", "The r²SCAN gap changes by +81 meV when squeezed and by −100 meV when stretched. Those make no single slope, as the top of the valence bands moves to another k-point when stretched. The squeezed side alone gives a dE/d ln V of −4.06 eV and the stretched side −4.98, and neither counts as a result.", "The least direct gap changes by +110 meV when squeezed and by −109 meV when stretched, so its dE/d ln V is −5.49 eV and its dE/dP is 68.3 meV per GPa."]}, "run_times": {"this_property": ["r²SCAN relaxation in a fixed cell, 6 runs (48 atoms, 72 k-points): from 69 s (4 steps) to 1.9 min (7 steps) on 16 vCPUs (AMD EPYC), summing to 9.1 min.", "r²SCAN single point with band energies, 3 runs (48 atoms, 24 k-points): from 43 s (bands at 42 k-points) to 49 s (bands at 43 k-points) on 16 vCPUs (AMD EPYC), summing to 2.3 min.", "Together these used 3.0 vCPU-hours."]}}